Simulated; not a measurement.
{"formula": "BaPb2(CO3)2F2", "space_group": "R-3m", "property": "refractive index and optical absorption", "method": {"name": "r²SCAN+rVV10 by independent particles, moved to HSE06's gap, without excitons, local fields, phonons or spin–orbit coupling", "program": "dft", "known_error": "In our tests on 54 crystals with direct gaps over 1.2 eV, it missed the refractive index measured below the gap by 3% on average, while Abbe numbers were about a quarter too high, and absorption near the edge was often only half the measured."}, "notes": ["Local fields would lower the index and the absorption most for light polarised perpendicular to its layers. In our tests on four layered semiconductors, that index less the one within the layers was 0.2 to 0.6 too high, so a large birefringence may be half the real one, and a small one many times too small or of the wrong sign.", "The onsets share the error of HSE06's gap. In our tests on ten halides of Tl or Pb, HSE06 without spin–orbit coupling missed the measured gap by 0.3 eV on average, either way.", "In our tests on five halides of Tl or Pb, HSE06's gap with the coupling was 0.4 to 1.0 eV narrower than the measured one.", "Coordinates of k are in the reciprocal axes of the conventional cell.", "The remaining notes are on the crystal's structure and ground state.", "The gap in r²SCAN+rVV10 is typically 20 to 30% too narrow, by our tests.", "With spin–orbit coupling a gap in r²SCAN+rVV10 is usually too narrow, so it needn't be nearer the real one than the gap without."], "caution": "Some of these results are doubtful; see the notes after them.", "structure": {"cell": {"a": 5.149, "c": 23.158}, "sites": [["Ba", "3a", 0, 0, 0], ["Pb", "6c", 0, 0, 0.2149], ["C", "6c", 0, 0, 0.4299], ["O", "18h", 0.1442, 0.8558, 0.5691], ["F", "6c", 0, 0, 0.3106]], "relaxed_in": "r²SCAN+rVV10", "starting_structure": "a measured one from the Crystallography Open Database"}, "values": {"refractive_index_at_long_wavelengths": 1.91, "electronic_permittivity": 3.65, "refractive_index_at_589_nm": 1.95, "refractive_index_at_589_nm_by_polarisation": {"across c": 2.01, "along c": 1.82}, "birefringence_at_long_wavelengths": 0.176, "birefringence_at_589_nm": 0.195, "abbe_number": 32, "onset_of_direct_absorption_at_1_per_μm_eV": 5.45, "onset_above_band_gap_eV": 0.02, "onset_of_direct_absorption_at_10_per_μm_eV": 5.45, "direct_absorption_at_589_nm_per_μm": 0, "efficiency_of_an_ideal_solar_cell_0.5_μm_thick_by_direct_absorption_percent": 0.0}, "ground_state": {"method": "r²SCAN+rVV10", "program": "dft", "energy_above_hull_meV_per_atom": 0, "magnetic_order": "none"}, "notes_on_the_results": {"notes": ["Every transition is moved up by 0.74 eV, which makes the least direct gap 5.45 eV, as in HSE06. The band gap in HSE06 is 5.43 eV, and without phonons nothing is absorbed between the two.", "The transition across r²SCAN+rVV10's least direct gap, at the zone-boundary point k = (0, 0.5, 1), is allowed: its Kane energy 2|p|²/m is 4.87 eV, as a mean over polarisations (6.6 across c and 1.4 along c).", "Up to 12 eV, the mean ε₂, smoothed, has peaks of 4.4 at 5.6 eV, 3.8 at 6.8 eV, 6.7 at 8.6 eV and 2.2 at 11.4 eV.", "Spin–orbit coupling, which is left out, narrows the least direct gap by 0.39 eV, and may move the onsets by as much."]}, "run_times": {"this_property": ["HSE06 single point with band energies (13 atoms, 32 k-points, bands at 4 k-points): 13 s on 16 vCPUs (AMD EPYC).", "r²SCAN+rVV10 single point with independent-particle optics, 2 runs (13 atoms, 108 k-points): 17 s (1 k-point for the optics, 30 empty bands) and 7.8 min (44 empty bands) on 4 vCPUs (AMD EPYC).", "Together these used 36 vCPU-minutes."]}}